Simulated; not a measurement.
{"formula": "SrF", "space_group": "Fddd", "property": "orbital make-up of the electronic states", "method": {"name": "r²SCAN, with Löwdin's projections of the states", "program": "our DFT code", "known_error": "In our tests on 61 crystals, our DFT code and VASP agreed within 0.05 eV on a centre and 1 point on a share nine times in ten, but another choice of orbitals often changes a share by 10 to 60% of itself, and typically moves a centre by 0.1 eV, or by 0.3 for an early metal's d and 0.7 for a metal's p."}, "notes": ["Our DFT code projects the states on free atoms' orbitals, made orthogonal by Löwdin's method, and our own script averages over energy, so counts and shares are approximate.", "A shell's centre is the mean energy of the middle 80% of its filled states, over all its element's atoms, and its marks are the means around their 10% and 90% points. Its count includes its share of the bonds, so a formally empty shell has one too.", "What a shell has below the lowest energy that is counted, as in the 2s bands of N, O and F, is left out, so its count can be short.", "Energies are from the Fermi level, and states are counted down to −12 eV. A shell may have gaps between its marks, so its centre is a mean and needn't be a level. Weight in a distant band can pull a mark far out, and the centre too.", "Densities of states are of both spins, and are converged to about 5%, except beside narrow peaks and in dips. Those at the Fermi level are averaged over about 0.1 eV, so beside a steep edge they take in its tail.", "The rest of the states lies in shells that aren't named, such as most elements' outer s, or in no orbital, as between the atoms. Most metals' empty p shells aren't projected on, so their neighbours' counts and shares take in part of that weight.", "The empty d shell of Sr is projected on for the shares, and not for the counts.", "The d shell of Sr is wide enough to take in part of the neighbours' states, so its weight at the Fermi level can be too high."], "structure": {"origin_choice": 2, "cell": {"a": 8.126, "b": 8.962, "c": 11.636}, "sites": [["Sr", "16f", 0.125, 0.3508, 0.125], ["F", "16g", 0.125, 0.125, 0.2513]], "relaxed_in": "r²SCAN", "starting_structure": "a calculated one from the Alexandria database"}, "values": {"filled_shells": {"F 2p": {"electrons_per_atom": 5.8, "centre_eV": -7.91, "lower_mark_eV": -8.4, "upper_mark_eV": -7.5}}, "states_at_the_fermi_level_per_eV_per_atom": 0.28, "mean_states_per_eV_per_atom_in_ranges_from_the_fermi_level": {"−1.5 to 0 eV": 0.25, "−0.3 to 0 eV": 0.2, "0 to 0.3 eV": 0.42, "0 to 1.5 eV": 0.48}, "shares_at_the_fermi_level_percent": {"Sr 4d": 76, "F 2p": 2, "the rest": 22}, "states_at_the_fermi_level_per_eV_per_atom_of_its_element": {"Sr 4d": 0.43, "F 2p": 0.013}}, "ground_state": {"method": "r²SCAN", "program": "our DFT code", "energy_above_hull_meV_per_atom": 83, "magnetic_order": "none"}, "notes_on_the_results": {"notes": ["Within 1.5 eV of the Fermi level the density of states, per eV and atom and averaged over about 0.1 eV, is highest (0.66) at +0.35 eV. It stays above half of that from +0.08 to +0.93 eV. Within 1.5 eV of the Fermi level it is lowest (0.15) at −0.95 eV."]}, "run_times": {"this_property": ["Our DFT code, r²SCAN single point with density of states, 2 runs (8 atoms, 7×7×7 k-mesh, 12×12×12 k-mesh for the density of states): 10 to 24 s each on 16 vCPUs.", "Of these, the runs added for the analysis of the shells (methods run: r²SCAN) used 6.4 vCPU-minutes.", "Of these, the runs added for the analysis of the Fermi level (methods run: r²SCAN) used 2.7 vCPU-minutes.", "A calculation may also rest on runs that weren't added for it."]}}